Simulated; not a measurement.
{"formula": "Y2Pt3ZnSi4", "space_group": "P-4m2", "property": "relaxed structure and formation energy", "method": {"name": "r²SCAN", "program": "dft", "known_error": "On alloys and other crystals with few anions or none in our tests, it missed measured formation enthalpies by 0.05 eV per atom and volumes by 1.5% on average. Its competing phases and elements may have used any of our builds. Put on one zero, their energies agreed within 0.13 meV per atom in nine of ten, but about one magnetic run in fifty ended in another state."}, "notes": ["A learned potential took the relaxation's first steps, and DFT finished it. No distortion of lower symmetry was looked for, except any that an order of spins or orbitals brings, so the crystal may be unstable against one.", "The values with spin–orbit coupling rest on a further run, with no atom moved. All the others leave it out.", "The hull is built from a list of measured and predicted phases of these elements, in the same method. Most of those were relaxed by a learned potential and then loosely by DFT, which in a few left the potential's cell as it was.", "In our tests the cohesive energies of 22 transition metals missed by 0.4 eV per atom on average, and a compound carries its elements' errors in proportion.", "The states at the Fermi level are averaged over about 0.1 eV.", "A label such as Pt1 counts that element's sites, in the structure's order.", "The formation energy is relative to hcp Y (ferromagnetic in r²SCAN, unlike the real metal; the moments lower that metal by about 40 meV per Y atom), fcc Pt, hcp Zn and diamond Si.", "Our list of phases has no other structure of this formula, so none was compared."], "values": {"formation_energy_eV_per_atom": -1.04, "energy_above_hull_meV_per_atom": 0, "cohesive_energy_eV_per_atom": 5.58, "band_gap_eV": 0.0, "states_at_fermi_level_per_eV_per_atom": 0.27, "unenhanced_sommerfeld_coefficient_mJ_per_K2_per_mol_of_atoms": 0.64, "density_g_per_cm3": 9.13, "volume_Å3_per_atom": 17.11, "magnetic_order": "none", "formation_energy_with_spin_orbit_eV_per_atom": -1.036, "band_gap_with_spin_orbit_eV": 0.0, "states_at_fermi_level_with_spin_orbit_per_eV_per_atom": 0.28, "dimensions_of_bonding": 3, "is_polar": false, "nearest_neighbours_Å": {"Pt–Si": 2.38, "Zn–Si": 2.5, "Y–Si": 3.11}, "neighbours": {"Y": "8 Si (4 at 3.11 and 4 at 3.26 Å), 6 Pt (4 at 3.17 and 2 at 3.26 Å) and 2 Zn at 3.26 Å", "Pt1": "4 Si at 2.50 Å, 4 Zn at 2.91 Å and 4 Y at 3.26 Å", "Pt2": "5 Si (1 at 2.38 and 4 at 2.41 Å) and 4 Y at 3.17 Å", "Zn": "4 Si at 2.50 Å, 4 Pt at 2.91 Å and 4 Y at 3.26 Å", "Si1 and Si2": "4 Pt at 2.41 Å, 4 Si at 2.91 Å and 4 Y at 3.26 Å", "Si3": "3 Pt (1 at 2.38 and 2 at 2.50 Å), 2 Zn at 2.50 Å and 4 Y at 3.11 Å"}, "shortest_distances_of_other_pairs_Å": {"Pt–Pt": 3.85}, "lowest_mixture_of_other_formulas": [{"formula": "Y3Pt4Si6", "space_group": "P2_1/m", "share_of_atoms": 0.768, "formation_energy_eV_per_atom": -1.1, "structure_is_by_analogy": true}, {"formula": "Pt2Zn11", "space_group": "I-43m", "share_of_atoms": 0.118, "formation_energy_eV_per_atom": -0.306, "structure_is_by_analogy": true}, {"formula": "YPt2Si2", "space_group": "P4/nmm", "share_of_atoms": 0.114, "formation_energy_eV_per_atom": -1.167, "structure_is_from": "the Materials Project"}], "energy_above_that_mixture_meV_per_atom": -27}, "structure": {"cell": {"a": 4.11, "c": 10.126}, "sites": [["Y", "2g", 0, 0.5, 0.2504], ["Pt", "1a", 0, 0, 0], ["Pt", "2g", 0, 0.5, 0.6246], ["Zn", "1b", 0.5, 0.5, 0], ["Si", "1c", 0.5, 0.5, 0.5], ["Si", "1d", 0, 0, 0.5], ["Si", "2g", 0, 0.5, 0.8602]], "relaxed_in": "r²SCAN", "before_relaxation": {"source": "a calculated one from the Alexandria database", "space_group": "P-4m2", "cell": {"a": 4.137, "c": 10.168}, "sites": [["Y", "2g", 0, 0.5, 0.2488], ["Pt", "1a", 0, 0, 0], ["Pt", "2g", 0, 0.5, 0.6243], ["Zn", "1b", 0.5, 0.5, 0], ["Si", "1c", 0.5, 0.5, 0.5], ["Si", "1d", 0, 0, 0.5], ["Si", "2g", 0, 0.5, 0.8598]]}}, "notes_on_the_results": {"notes": ["The relaxed crystal is itself among the listed phases, one from Alexandria.", "No lower state came from starting with parallel spins."]}, "run_times": {"relaxation_and_ground_state": ["The learned potential PET-MAD, first guess at the structure, which DFT may not use (10 atoms): 19 s on 4 vCPUs (AMD EPYC).", "r²SCAN single point, 5 runs (10 atoms): from 12 s (64 k-points, spin-polarised) to 32 s (576 k-points) on 4 vCPUs (AMD EPYC), summing to 98 s.", "r²SCAN relaxation (10 atoms, 256 k-points, 6 steps): 13 s on 16 vCPUs (AMD EPYC).", "r²SCAN single point with band energies (10 atoms, 256 k-points, bands at 148 k-points): 11 s on 16 vCPUs (AMD EPYC).", "r²SCAN single point with density of states (10 atoms, 147 k-points, 1,176-point k-mesh for the density of states): 26 s on 4 vCPUs (AMD EPYC).", "r²SCAN+SOC single point with density of states (10 atoms, 147 k-points, 1,176-point k-mesh for the density of states): 23 s on 16 vCPUs (AMD EPYC).", "Together these used 22 vCPU-minutes."]}}